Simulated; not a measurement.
{"formula": "FeGe", "space_group": "P6/mmm", "property": "the formation energy and the cohesive energy", "method": {"name": "the RPA on formation and cohesion, starting from the crystal as relaxed in r²SCAN", "program": "VASP 6.6.1", "as_run": ["VASP calculated the energy by the RPA, with exact exchange, on r²SCAN's orbitals, for the structure that r²SCAN relaxed, and moved no atom."], "by_quantity": ["formation energy, cohesive energy: RPA"], "in_general": "Exact exchange plus correlation in the random-phase approximation (RPA), on r²SCAN's orbitals, for the relaxed crystal, its elements and most free atoms, without vibrations. It takes metals and magnets. In our tests it missed 41 measured formation enthalpies by 0.05 eV per atom on average, and r²SCAN by 0.07. Twelve light insulators' cohesive energies were 0.1 to 0.4 eV per atom below the measurements in Goldzak et al. (2022). VASP gives the exchange and correlation energies. In a second check, our DFT code repeats them for the crystal and most elements, but no free atom. Our own scripts combine and extrapolate runs with several cutoffs, k-meshes, boxes and frozen cores.", "caveats": ["In our two tests on magnetic alloys the RPA was no surer than r²SCAN: both came within 0.02 eV per atom of CoPt's measured formation enthalpy, and bound FePt about 0.1 too strongly.", "The error is judged from the changes with the k-mesh and from tests against a second program. The cohesive energy's error also has an allowance for the free atoms, which is largest, and partly a guess, for an open d shell. Both errors leave out the RPA's own error.", "The RPA's orbitals, r²SCAN's and not PBEsol's, were chosen here partly because they matched measured energies and volumes slightly better, in tests that may have included this crystal."]}, "notes": ["VASP calculated the energy by the RPA, with exact exchange, on r²SCAN's orbitals, for the structure that r²SCAN relaxed, and moved no atom.", "In our two tests on magnetic alloys the RPA was no surer than r²SCAN: both came within 0.02 eV per atom of CoPt's measured formation enthalpy, and bound FePt about 0.1 too strongly.", "The energy of FeGe is raised by an estimated 0.01 eV per atom, in step with its pure elements' when their magnetism is taken from PBEsol's orbitals, which give truer moments.", "Each code has its own such shift, which cancels in a formation energy as far as the atoms keep their elements' moments.", "The exact exchange has a correction for the frozen outer core of Ge, from separate runs with and without those shells in the valence.", "The error is judged from the changes with the k-mesh and from tests against a second program. The cohesive energy's error also has an allowance for the free atoms, which is largest, and partly a guess, for an open d shell. Both errors leave out the RPA's own error. The calculations went as far as 32 k-points for FeGe, with reduced cutoffs on the finest mesh."], "structure": {"cell": {"a": 4.986, "c": 4.087}, "sites": [["Fe", "3f", 0.5, 0, 0], ["Ge", "1a", 0, 0, 0], ["Ge", "2d", "1/3", "2/3", 0.5]], "relaxed_in": "r²SCAN", "starting_structure": "a calculated one from the Materials Project"}, "values": {"formation_energy_by_the_RPA_in_eV_per_atom": -0.04, "cohesive_energy_by_the_RPA_in_eV_per_atom": 4.08}, "notes_on_the_results": {"notes": ["Formation energy by the RPA: −0.04 ± 0.05 eV per atom, from ferromagnetic bcc Fe (space group Im-3m) and Ge (space group Fd-3m), whose energies were found beforehand. r²SCAN makes the moments of metallic Fe too large, so the magnetic part of its energy is the RPA's on PBEsol's orbitals, which in VASP raises the metal's energy by 0.03 eV for each Fe atom. Solid Fe and Ge are as r²SCAN+rVV10 relaxed them.", "r²SCAN itself gives a formation energy of 0.008 eV per atom.", "Cohesive energy by the RPA: 4.08 ± 0.31 eV per atom, from free atoms, without zero-point motion. For comparison, it gives 4.2 ± 0.6 for ferromagnetic bcc Fe and 3.87 for Ge, in eV per atom.", "r²SCAN itself gives a cohesive energy of 4.26 eV per atom.", "FeGe was run with spin, in the magnetic order that it was relaxed in, and r²SCAN's orbitals give it up to 2.3 μB on an atom."], "on_the_method": {"uncertainty_of_the_calculation": {"formation energy": "0.05 eV per atom", "cohesive energy": "0.31 eV per atom"}}}, "run_times": {"this_calculation": ["Choice of k-meshes: 1 s on 4 vCPUs (AMD EPYC).", "VASP, r²SCAN ground state, 2 runs (12 atoms, spin-polarised): 73 s (2×2×2 k-mesh) and 30 min (12×12×12 k-mesh) on 16 vCPUs (AMD EPYC).", "VASP, RPA@r²SCAN total energy with its ground state (12 atoms, 2×2×2 k-mesh, 460 eV cutoff, all bands, 307 eV response cutoff, spin-polarised): 3.2 h on 32 vCPUs (Intel Xeon).", "VASP, EXX@r²SCAN energy with its ground state, 2 runs (12 atoms, 18 k-points, spin-polarised): 7.8 to 14 min each on 16 vCPUs (Intel Xeon).", "VASP, RPA@r²SCAN total energy at reduced cutoffs with its ground state, 3 runs (12 atoms, 380 eV cutoff, bands to 220 eV, 150 eV response cutoff, spin-polarised): from 13 min (2×2×2 k-mesh) to 1.7 h (32 k-points) on 32 vCPUs (Intel Xeon), summing to 2.6 h.", "Together these used 201 vCPU-hours."]}}